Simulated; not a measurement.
{"formula": "Nd2Zr2O7", "space_group": "Fd-3m", "property": "the electronic and static permittivities, Born charges and optical vibrations at Γ", "method": {"name": "the dielectric response, starting from the crystal as relaxed in RPBE", "program": "our DFT code", "run_in": "RPBE", "as_run": ["Our DFT code calculated the response to a field and the vibrations at Γ by perturbation theory in RPBE, for the relaxed crystal."], "by_quantity": ["birefringence: RPBE, of the electrons alone, at long wavelengths; in size", "refractive index: RPBE, of the electrons alone, at long wavelengths"], "in_general": "Perturbation theory gives the electronic permittivity and, except in most magnets, the Born charges. Where it can't take the ground state's functional, another stands in. Harmonic vibrations give the ions' part. Against measurements, r²SCAN's electronic permittivity was typically 5% off (HSE06's 2%), at worst 31% high or 66% low, and the top frequency 3%. Across 120 crystals, r²SCAN's static permittivity was typically 4% off below 20, and 21% above. Our DFT code gives the electrons' response and force constants. A repeat uses VASP. Our own scripts take slopes where runs give only forces or Berry phases, impose symmetry and sum rules, find the modes, and apply Gonze and Lee's formulas.", "caveats": ["Our PAW files hold the 4f electrons of Nd in the core, as those of a trivalent ion, so its 4f moments and levels are left out unless a method treats that shell by name."]}, "notes": ["Our DFT code calculated the response to a field and the vibrations at Γ by perturbation theory in RPBE, for the relaxed crystal."], "caution": "Some of these results are doubtful; see the notes after them.", "structure": {"origin_choice": 2, "cell": {"a": 10.847}, "sites": [["Nd", "16c", 0, 0, 0], ["Zr", "16d", 0.5, 0.5, 0.5], ["O", "8a", 0.125, 0.125, 0.125], ["O", "48f", 0.4166, 0.125, 0.125]], "relaxed_in": "RPBE", "starting_structure": "a measured one from the Crystallography Open Database"}, "values": {"electronic_permittivity": 4.77, "static_permittivity": null, "refractive_index": 2.184, "birefringence": 0, "lowest_optical_vibration_at_Γ_in_cm⁻¹": -26, "highest_vibration_at_Γ_without_the_longitudinal_shift_in_cm⁻¹": 711, "highest_vibration_at_Γ_with_the_longitudinal_shift_in_cm⁻¹": 711}, "notes_on_the_results": {"notes": ["Electronic permittivity ε∞, with the ions held: 4.77. Well below the gap and above the vibrations, the mean gives a refractive index of 2.184.", "Born charges in e, as means over directions: Nd +4.14, Zr +5.73 (principal values +5.02, +6.08 and +6.08), O1 −2.81, O2 −2.82 (principal values −4.06, −2.48 and −1.92).", "The static permittivity is too unsure to count as a result. A vibration at Γ is imaginary, at 26i cm⁻¹, so in RPBE the crystal would distort, unless zero-point motion or heat holds it. The ions' response holds only at a minimum. Moving the atoms along the vibration at 26i cm⁻¹ would lower the space group to I-42d, R32 or Ima2, or further, depending on how its components are combined. As calculated, the static permittivity would be 61.0.", "Optical vibrations at Γ, without the longitudinal shift, run from 26i to 711 cm⁻¹, and number 63. The lowest one's kinetic energy is 99% Nd, and the highest one's 100% O. With the field that a long polar wave brings, the polar vibrations reach 626 cm⁻¹ at most, so the highest frequency is still the 711 of one that isn't polar."], "on_the_method": {"caveats": ["The static permittivity is too unsure to count as a result. A vibration at Γ is imaginary, at 26i cm⁻¹, so in RPBE the crystal would distort, unless zero-point motion or heat holds it."]}}, "run_times": {"this_calculation": ["Our DFT code, RPBE DFPT Γ-point phonons, permittivity and Born charges with their ground state (22 atoms, 3×3×3 k-mesh, 4×4×4 k-mesh for the field's response in a reduced basis): 84 s on 16 vCPUs (AMD EPYC)."]}}